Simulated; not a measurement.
{"formula": "RbZnBe3F9", "space_group": "P-6c2", "property": "point defect", "of": {"defect": "Tb on Zn's site"}, "method": {"name": "DD-RSH-CAM supercell at one k-point, with the atoms held where r²SCAN left them after a search in PBEsol, and corrected for its size, with the 4f electrons of Tb held in the core, as many as Tb³⁺ has", "program": "VASP 6.6.1, with our DFT code for the band gap and the permittivities, and pydefect 0.10.1 for the correction", "known_error": "This sort of defect wasn't checked systematically, but donors' levels deeper than 0.1 eV were 0.4 eV from measured ones on average, and anion vacancies' 0.2 eV; any level at which the 4f shell of Tb gains or loses an electron is missing, and so is any charge that needs one."}, "notes": ["Charges from +1 to −1 were calculated, in a supercell of 84 atoms whose images lie 9.7 Å apart. There, at one mean-value k-point, away from Γ, VASP relaxed twelve defect structures with PBEsol, and then, with r²SCAN, the best at each charge that the defect held. A relaxation stops, often at its first step in the second functional, once it is predicted to gain under 4 meV more in the first or 8 meV in the second, and that gain is counted. One that runs out of steps may have up to 50 meV left. The size correction (after Kumagai and Oba) uses a static permittivity of 4.3 to 5.1 by axis.", "VASP then ran DD-RSH-CAM on four of the defect's structures and on the perfect cell, with the atoms held. Those are the states that were stable in r²SCAN or might become so, and the hybrid hasn't tested any other charge. The valence-band top is the perfect cell's highest level, moved by r²SCAN's step from its k-point to the true top, and the gap of 14.1 eV is DD-RSH-CAM's by our DFT code. DD-RSH-CAM's share of exact exchange falls from 100% at short range to 53% at long range, which is the inverse of the crystal's electronic permittivity, and is half way between at 0.3 Å.", "The 4f electrons of Tb are held in the core, so any band edge, level or trapping that they would bring is left out.", "This Tb has its usual valence at a charge of +1, so at −1 the last electrons may be trapped on the host's atoms beside it. Only the nearest neighbours are listed, so longer bonds may be left out.", "In our tests on seven alkali halides, DD-RSH-CAM's gap was within 0.45 eV of the measured one in five, and 0.8 and 1.3 eV too wide in the two fluorides. So this gap may be too wide, and levels may lie nearer one edge or both than is given.", "The remaining notes are on the crystal's structure and ground state.", "The gap of a halide in r²SCAN is typically 25 to 35% too narrow, by our tests."], "structure": {"cell": {"a": 6.675, "c": 9.674}, "sites": [["Rb", "2a", 0, 0, 0], ["Zn", "2c", "1/3", "2/3", 0], ["Be", "6k", 0.4561, 0.0559, 0.25], ["F", "6k", 0.4249, 0.2766, 0.25], ["F", "12l", 0.0817, 0.4213, 0.1192]], "relaxed_in": "r²SCAN", "starting_structure": "a calculated one from the Materials Project"}, "values": {"host_band_gap_eV": 14.08, "stable_charges": [1, -1], "transition_levels": [{"charges": "+1/-1", "above_valence_band_eV": 11.93, "below_conduction_band_eV": 2.15}]}, "ground_state": {"method": "r²SCAN", "program": "our DFT code", "energy_above_hull_meV_per_atom": 0, "magnetic_order": "none"}, "notes_on_the_results": {"notes": ["As the Fermi level rises through the gap, the defect's charge goes from +1 to −1. (+1/−1) lies 11.93 eV above the valence-band top and 2.15 eV below the conduction-band bottom. It takes more than one electron at once (negative U), and there the charge 0 lies 0.43 eV higher.", "Counting from the valence-band top, the study from r²SCAN's energies, in HSE06's gap of 8.8 eV, has (+1/0) at 6.58 eV; (0/−1) unsettled at 8.51 eV. That puts (+1/0) 2.22 eV below HSE06's conduction-band bottom. That study's energy at a charge of 0 isn't plain r²SCAN's, whose self-interaction tends to spread a carrier. The trapped electron's energy is taken from its orbital, as calculated in the same structure without that carrier.", "At a charge of +1, it has 6 F at 2.17 Å, where Zn had 6 F at 2.02 Å. At a charge of −1, it has 6 F at 2.18 to 2.28 Å, where Zn had 6 F at 2.02 Å, and lies 0.9 Å off the site, and 3 F atoms have moved 1.0 to 1.1 Å away from the defect's site.", "With self-interaction taken out, the study in r²SCAN traps an electron 2.22 eV from the conduction-band bottom, at a charge of 0. Methods can differ by half an eV or more on such a carrier, even on one structure."]}, "run_times": {"this_property": ["Our DFT code, r²SCAN DFPT permittivity and Born charges with their ground state (28 atoms, 48 k-points, further k-points of its own for the field's response): 19 s on 16 vCPUs (AMD EPYC).", "Our DFT code, RPA@r²SCAN dielectric matrix at one q-point with its ground state (28 atoms, 4 k-points, 1,557 empty bands, 150 eV screening cutoff): 43 s on 16 vCPUs (Intel Xeon).", "Our DFT code, DD-RSH-CAM single point (28 atoms, 18 k-points): 44 s on 16 vCPUs (Intel Xeon).", "Our DFT code, DD-RSH-CAM's screened stand-in single point with band energies (28 atoms, 18 k-points, bands at 1 k-point): 68 s on 16 vCPUs (Intel Xeon).", "Our DFT code, r²SCAN single point (28 atoms, 48 k-points): 18 s on 4 vCPUs (Intel Xeon).", "Our DFT code, HSE06 single point with band energies (28 atoms, 18 k-points, bands at 1 k-point): 59 s on 16 vCPUs (Intel Xeon).", "Our DFT code, r²SCAN single point with band energies (28 atoms, 75 k-points, bands at 4 k-points): 26 s on 4 vCPUs (Intel Xeon).", "Our DFT code, r²SCAN DFPT Γ-point phonons, permittivity and Born charges with their ground state (28 atoms, 48 k-points, further k-points of its own for the field's response): 1.8 min on 16 vCPUs (Intel Xeon).", "pydefect, finite-size charge corrections, 17 runs: 2 to 4 s each on 4 vCPUs, summing to 45 s.", "Its runs, timed or not, include those on the perfect crystal, and the semilocal search for the defect's structures."]}}